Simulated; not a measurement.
{"formula": "C4H9FeN2O2S", "space_group": "C2/m", "property": "relaxed structure and formation energy", "method": {"name": "r²SCAN+rVV10", "program": "dft", "known_error": "On molecular and organic crystals with hydrogen in our tests, none with a Hubbard U, it put 14 formation energies 0.1 eV per atom below their measured enthalpies, and made volumes 5% too small, on average. Its competing phases and elements may have used any of our builds. Put on one zero, their energies agreed within 0.13 meV per atom in nine of ten, but about one magnetic run in fifty ended in another state."}, "notes": ["The hull is built from a list of measured and predicted phases of these elements, in the same method. Most of those were relaxed by a learned potential and then loosely by DFT, which in a few left the potential's cell as it was.", "In our tests the cohesive energies of 22 transition metals missed by 0.4 eV per atom on average, and a compound carries its elements' errors in proportion.", "The formation energy leaves out zero-point energy, which matters with so much hydrogen.", "The cohesive energy is relative to free atoms, and not to free molecules.", "An organic compound can lie far above the hull and still keep, since its bonds change only over high barriers.", "The groups are judged by their atoms' distances, and leave out bonds to metals.", "A label such as H1 counts that element's sites, in the structure's order.", "Our list of phases has no other structure of this formula, so none was compared.", "Without a U, the gap in r²SCAN+rVV10 of a compound with moments on an open d shell can be several times too narrow.", "r²SCAN+rVV10 can choose the wrong magnetic order, or give one to a crystal that really has none."], "caution": "Some of these results are doubtful; see the notes after them.", "structure": {"cell": {"a": 11.599, "b": 12.212, "c": 5.632, "beta": 109.18}, "sites": [["N", "8j", 0.069, 0.1779, 0.2556], ["H", "4i", 0.3888, 0, 0.5214], ["H", "8j", 0.0569, 0.3955, 0.8102], ["H", "8j", 0.1575, 0.3947, 0.1247], ["H", "8j", 0.196, 0.3232, 0.8869], ["H", "8j", 0.2499, 0.4276, 0.5498], ["Fe", "4g", 0, 0.1084, 0], ["C", "4i", 0.2874, 0, 0.131], ["C", "4i", 0.2926, 0, 0.4031], ["C", "8j", 0.1529, 0.3969, 0.9284], ["O", "8j", 0.1111, 0.2417, 0.4148], ["S", "4i", 0.1288, 0, 0.8984]], "relaxed_in": "r²SCAN+rVV10", "before_relaxation": {"source": "a measured one from the Crystallography Open Database", "space_group": "C2/m", "cell": {"a": 11.836, "b": 12.582, "c": 5.759, "beta": 110.07}, "sites": [["N", "8j", 0.07, 0.1771, 0.2554], ["H", "4i", 0.38, 0, 0.506], ["H", "8j", 0.073, 0.3961, 0.821], ["H", "8j", 0.162, 0.3996, 0.104], ["H", "8j", 0.1926, 0.3403, 0.897], ["H", "8j", 0.242, 0.439, 0.568], ["Fe", "4g", 0, 0.1075, 0], ["C", "4i", 0.2847, 0, 0.1265], ["C", "4i", 0.2912, 0, 0.3941], ["C", "8j", 0.157, 0.4001, 0.9305], ["O", "8j", 0.1109, 0.2401, 0.4108], ["S", "4i", 0.1281, 0, 0.8985]]}}, "values": {"formation_energy_eV_per_atom": -0.212, "energy_above_hull_meV_per_atom": 332, "cohesive_energy_eV_per_atom": 4.17, "band_gap_eV": 1.96, "gap_is_direct": false, "least_direct_gap_eV": 2.0, "density_g_per_cm3": 1.81, "volume_Å3_per_atom": 9.91, "magnetic_order": "antiferromagnetic", "kind_of_order_is_decided_in_this_method": true, "net_moment_μB_per_formula_unit": 0.0, "covalent_groups_of_non_metals_per_formula_unit": {"NO": 2, "C4H9S": 1}, "dimensions_of_bonding": 0, "is_polar": false, "nearest_neighbours_Å": {"H–C": 1.09, "N–O": 1.17, "C–C": 1.51, "N–Fe": 1.64, "C–S": 1.88}, "neighbours": {"N": "1 O at 1.17 Å and 1 Fe at 1.64 Å (O–N–Fe 169°)", "H1, H2, H3, H4 and H5": "1 C at 1.09 to 1.10 Å", "Fe": "2 N at 1.64 Å (117° apart), 2 S at 2.21 Å and 1 Fe at 2.65 Å [FeN₂S₂ tetrahedron, angles 105 to 117°]", "C1": "3 C (1 at 1.51 and 2 at 1.53 Å) and 1 S at 1.88 Å", "C2 and C3": "3 H at 1.09 to 1.10 Å and 1 C at 1.51 to 1.53 Å", "O": "1 N at 1.17 Å", "S": "1 C at 1.88 Å and 2 Fe at 2.21 Å"}, "lowest_mixture_of_other_formulas": [{"formula": "NH3·H2O", "space_group": "Pbca", "share_of_atoms": 0.461, "formation_energy_eV_per_atom": -0.675}, {"formula": "NH4FeS2", "space_group": "C2/m", "share_of_atoms": 0.21, "formation_energy_eV_per_atom": -0.474, "structure_is_from": "our own calculations"}, {"formula": "C", "share_of_atoms": 0.208}, {"formula": "Fe3O4", "space_group": "Fd-3m", "share_of_atoms": 0.061, "formation_energy_eV_per_atom": -1.677, "structure_is_from": "the Materials Project"}, {"formula": "NH3", "space_group": "P2_13", "share_of_atoms": 0.035, "formation_energy_eV_per_atom": -0.365, "structure_is_from": "the Materials Project"}, {"formula": "NH4CH2O2N", "space_group": "Ibam", "share_of_atoms": 0.024, "formation_energy_eV_per_atom": -0.731, "structure_is_from": "the Materials Project"}], "energy_above_that_mixture_meV_per_atom": 332}, "measured": ["Measured at 173 K: a = 11.836 Å, b = 12.582 Å, c = 5.759 Å and β = 110.07° (Journal of the American Chemical Society, 2006; COD 4101122). The relaxed volume is 6.5% smaller. In the measured cell, the relaxed fractional coordinates put every atom but H within 0.07 Å of its measured place, and every H within 0.23 Å. A measured place of H is often rough, above all where it was found with X-rays, which hardly see H and put it too near the atom that it is bonded to.", "Measured: volume 10.60 Å³/atom (173 K, diffraction)."], "notes_on_the_results": {"notes": ["DFT reaches this structure both by itself and after a learned potential has taken the relaxation's first steps. No distortion of lower symmetry was looked for, except any that an order of spins or orbitals brings, so the crystal may be unstable against one.", "Some of its opposed spins lie within one molecule or ion, so they may only be paired there, with no long-range order.", "Its volume ends 6% smaller than in the measured structure from which it began. The calculation leaves out thermal and zero-point expansion.", "The strongest bonds, judged by their lengths, form separate Fe₂C₈O₄N₄H₁₈S₂ groups, and the shortest contact between those is H–H at 2.31 Å. Between atoms other than H it is O–O at 3.03 Å.", "The formation energy is relative to N₂ molecules, H₂ molecules, ferromagnetic bcc Fe, graphite, O₂ molecules and orthorhombic S₈.", "The band gap is indirect, from the zone-boundary point k = (1, 0, −0.5) to the zone-boundary point k = (0, 0, 0.5). The least direct gap lies at the zone-boundary point k = (1, 0, −0.5). Here k is in the reciprocal axes of the conventional cell."]}, "run_times": {"relaxation_and_ground_state": ["The learned potential PET-OMat, first guess at the structure, which DFT may not use (38 atoms): 18 s on 4 vCPUs (AMD EPYC).", "r²SCAN+rVV10 single point, 27 runs: from 6 s (38 atoms, 24 k-points, light settings) to 43 s (76 atoms, 56 k-points, spin-polarised, light settings) on 16 vCPUs, summing to 9.0 min.", "r²SCAN+rVV10 relaxation, 12 runs (38 atoms): from 9 s (24 k-points, 7 steps) to 62 s (105 k-points, spin-polarised, 2 steps) on 16 vCPUs, summing to 5.0 min.", "r²SCAN+rVV10 single point with band energies, 2 runs (38 atoms, 105 k-points, spin-polarised): 47 s (bands at 33 k-points) and 79 s (bands at 69 k-points) on 16 vCPUs.", "Together these used 4.3 vCPU-hours."]}}